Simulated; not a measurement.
{"formula": "CsYTe3O8", "space_group": "R-3", "property": "relaxed structure and ground state", "method": {"name": "r²SCAN+D3", "program": "dft", "in_general": "The crystal is relaxed with density functional theory in a plane-wave PAW code, using r²SCAN+D3, with spin. That is r²SCAN, a meta-GGA functional, with the D3(BJ) correction for dispersion forces. DFT starts from a learned potential's guess (PET-MAD or PET-OMat) where that lies near the starting structure, and from the starting structure too where the guess goes far. A few collinear magnetic orders are tried wherever a moment survives, and the relaxation keeps the starting symmetry unless such an order lowers it. All this is at 0 K, for perfectly ordered crystals, without zero-point energy, spin–orbit coupling or a Hubbard U. D3 adds an attraction between pairs of atoms, whose strength goes by their elements and their numbers of neighbours. It is used with Becke–Johnson damping and without its three-body term. D4 has one, but its pair terms differ too, since they depend on charges and have other fitted numbers. In the binding between layers, chains or molecules, that difference outweighed the triples in about half of 38 crystals that we compared. For some elements the pairs' strength can change abruptly with the number of neighbours, which put steps of up to 75 meV per atom in the energies of their measured crystals as we scaled the cells. Such steps turned up with Cr, Mn, Fe, Co, Ni, Ge, Mo, Tc, Ru, Pd, In, Sn, W, Re, Tl and Pb, though seldom with some of them."}, "structure": {"cell": {"a": 7.298, "c": 28.919}, "sites": [["Cs", "6c", 0, 0, 0.1423], ["Y", "3a", 0, 0, 0], ["Y", "3b", 0, 0, 0.5], ["Te", "18f", 0.0016, 0.5012, 0.9409], ["O", "6c", 0, 0, 0.2611], ["O", "6c", 0, 0, 0.3821], ["O", "18f", 0.0059, 0.2495, 0.951], ["O", "18f", 0.0408, 0.5142, 0.1224]], "relaxed_in": "r²SCAN+D3", "starting_structure": "a measured one from the Crystallography Open Database", "before_relaxation": {"space_group": "R-3", "cell": {"a": 7.377, "c": 28.933}, "sites": [["Cs", "6c", 0, 0, 0.1426], ["Y", "3a", 0, 0, 0], ["Y", "3b", 0, 0, 0.5], ["Te", "18f", 0.0017, 0.4951, 0.94], ["O", "6c", 0, 0, 0.2593], ["O", "6c", 0, 0, 0.3819], ["O", "18f", 0.0063, 0.2477, 0.9513], ["O", "18f", 0.0424, 0.5274, 0.1228]]}}, "values": {"volume_Å3_per_atom": 17.1, "density_g_per_cm3": 5.47, "formation_energy_eV_per_atom": -1.857, "band_gap_eV": 3.83, "least_direct_gap_eV": 3.88, "magnetic_order": "none"}, "measured": ["Measured at 298 K: a = 7.377 Å and c = 28.933 Å (Kim et al., Inorganic Chemistry, 2014; COD 4341956). The relaxed volume is 2.2% smaller. In the measured cell, the relaxed fractional coordinates put every atom within 0.10 Å of its measured place."], "notes_on_the_results": {"notes": ["Relaxed CsYTe₃O₈: space group R-3, 26 atoms in the primitive cell, 17.10 Å³ per atom, 5.47 g/cm³", "Neighbours: Cs has 13 O at 3.09 to 3.75 Å. Y1 has 6 O at 2.29 Å [YO₆ octahedron, angles 86 to 94°]. Y2 has 6 O at 2.25 Å [YO₆ octahedron]. Te has 4 O (2 at 1.85 to 1.88 and 2 at 2.13 to 2.14 Å, the nearest two 100° apart). O1 has 3 Te at 2.13 Å and 1 Cs at 3.44 Å. O2 has 3 Te at 2.14 Å. O3 has 1 Te at 1.88 Å, 1 Y at 2.29 Å and 1 Cs at 3.24 Å. O4 has 1 Te at 1.85 Å, 1 Y at 2.25 Å and 3 Cs (1 at 3.09, 1 at 3.66 and 1 at 3.75 Å).", "Formation energy: −1.857 eV per atom, from bcc Cs (space group Im-3m), hcp Y (space group P6_3/mmc, ferromagnetic in r²SCAN+D3, unlike the real metal; the moments lower it by about 40 meV per atom), trigonal Te (space group P3_121) and O₂ molecules.", "Magnetism: no moments survive from a start with parallel spins.", "Band gap (r²SCAN+D3): 3.83 eV, indirect, from a point near k = (0, 0.43, 0.5) to a point near k = (0.35, 0.29, 0.51). The least direct gap is 3.88 eV, at a point near k = (0.49, −0.18, 0.16). Here k is in the reciprocal axes of the conventional cell."]}, "run_times": {"this_calculation": ["r²SCAN+D3 single point (26 atoms, 25 k-points, spin-polarised): 12 s on 4 vCPUs (AMD EPYC).", "r²SCAN+D3 single point (26 atoms, 81 k-points): 18 s on 16 vCPUs (Intel Xeon).", "r²SCAN+D3 relaxation (26 atoms, 25 k-points, 7 steps): 12 s on 16 vCPUs (AMD EPYC).", "r²SCAN+D3 single point with band energies, 3 runs (26 atoms, 25 k-points): from 6 s (bands at 30 k-points) to 12 s (bands at 52 k-points) on 16 vCPUs (AMD EPYC), summing to 25 s.", "s-dftd3, D3 dispersion energies at several volumes (26 atoms): 1 s on 4 vCPUs (Intel Xeon).", "Together these used 16 vCPU-minutes."]}}